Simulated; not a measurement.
{"formula": "Fe3SnGe", "space_group": "R-3m", "property": "phonon spectrum", "method": {"name": "harmonic phonons by finite displacements in r²SCAN", "program": "The DFT code for the forces and phonopy 4.13 for the interpolation, with our own scripts for the force constants and sums", "known_error": "In our tests on crystals that r²SCAN makes magnetic metals, the highest optical frequency at Γ, without any longitudinal shift, was typically 4% from the measured one and at worst 19% (12 crystals), but it gave a stable ferromagnet (hcp Co) a large imaginary mode in two programs."}, "notes": ["The force constants are from frozen waves at 8 distinct wavevectors, on a superlattice that is at least 17 Å across.", "The electrons are smeared by 0.15 eV, which weakens any anomaly that comes from the Fermi surface.", "The sums over the modes are given whether or not the crystal survives to each temperature, and leave out anharmonicity, thermal expansion, the electrons' part and the spins' part.", "The k-points can move a metal's low modes far: in our tests a denser mesh raised one by half in one metal, and made a large imaginary one real in another.", "An instability that the Fermi surface causes between the calculated wavevectors could be missed, as could a weak one to a uniform strain.", "The Debye temperature is that of a Debye spectrum with the same mean frequency, and can lie far from the usual one, which rests on the sound waves.", "The dispersion's lines are in the reciprocal axes of the conventional cell, and run from Γ up to the wave that doubles the primitive cell. A point with * is interpolated, which is least sure for the lowest branches, and can make a real mode imaginary.", "Wavevectors q are in the reciprocal axes of the conventional cell.", "The values leave out spin–orbit coupling.", "The remaining notes are on the crystal's structure and ground state.", "r²SCAN puts the magnetic metals Cr, Fe and Co too low in energy beside many of their compounds, so one that has been made can seem unstable, most of all where that element is among its competing phases. r²SCAN puts grey tin, the reference for Sn, about 0.1 eV per atom too far below white tin, the metal (against the real difference in Mehl et al., arXiv:2010.07168). So a metal's formation energy can be about 0.1 eV too high for each Sn atom, as our fit to measured intermetallics also finds, with a wide scatter. That changes its energy above the hull only where elemental Sn is a competing phase.", "r²SCAN can give a metal moments that are too large, or that the real one lacks, and can choose the wrong order."], "structure": {"cell": {"a": 5.101, "c": 20.355}, "sites": [["Fe", "18h", 0.1634, 0.8366, 0.4462], ["Sn", "6c", 0, 0, 0.3317], ["Ge", "6c", 0, 0, 0.116]], "relaxed_in": "r²SCAN", "starting_structure": "a calculated one, made by putting other elements into a structure from the Materials Project or the Crystallography Open Database and relaxing it with the learned potential PET-OMat"}, "values": {"has_imaginary_modes": false, "highest_frequency_cm-1": 280, "optical_frequencies_at_gamma_cm-1": [80, 80, 97, 97, 125, 151, 154, 158, 158, 163, 163, 180, 180, 185, 200, 200, 205, 208, 208, 213, 229, 272, 273, 277, 277, 280, 280], "frequencies_at_zone_boundary_cm-1": {"q = (0, 0, 3/2)": [42, 42, 62, 62, 102, 104, 104, 115, 137, 151, 161, 161, 164, 164, 173, 173, 184, 184, 185, 185, 203, 220, 220, 236, 268, 272, 278, 278, 280, 280], "q = (0, 1/2, 1)": [60, 71, 102, 118, 121, 124, 125, 126, 131, 148, 149, 160, 165, 174, 174, 182, 189, 197, 200, 207, 207, 208, 219, 220, 229, 233, 256, 256, 259, 259], "q = (1/2, 0, 1/2)": [64, 86, 86, 108, 120, 125, 130, 133, 133, 138, 151, 157, 168, 177, 187, 189, 190, 194, 201, 202, 207, 214, 215, 223, 229, 236, 252, 254, 259, 261]}, "dispersion_cm-1": {"(ζ, 0, 0)": {"ζ = 0": [0, 0, 0, 80, 80, 97, 97, 125, 151, 154, 158, 158, 163, 163, 180, 180, 185, 200, 200, 205, 208, 208, 213, 229, 272, 273, 277, 277, 280, 280], "ζ = 3/4": [58, 68, 84, 93, 107, 108, 114, 125, 139, 148, 151, 155, 158, 174, 177, 181, 181, 183, 186, 196, 200, 216, 223, 232, 256, 262, 265, 267, 270, 271], "ζ = 3/2": [60, 71, 102, 118, 121, 124, 125, 126, 131, 148, 149, 160, 165, 174, 174, 182, 189, 197, 200, 207, 207, 208, 219, 220, 229, 233, 256, 256, 259, 259]}, "(ζ, ζ, 0)": {"ζ = 0": [0, 0, 0, 80, 80, 97, 97, 125, 151, 154, 158, 158, 163, 163, 180, 180, 185, 200, 200, 205, 208, 208, 213, 229, 272, 273, 277, 277, 280, 280], "ζ = 1/3*": [64, 88, 90, 107, 110, 129, 131, 134, 138, 143, 147, 153, 155, 167, 181, 186, 189, 199, 204, 207, 216, 217, 220, 224, 227, 235, 240, 244, 245, 251], "ζ = 1/2": [60, 71, 102, 118, 121, 124, 125, 126, 131, 148, 149, 160, 165, 174, 174, 182, 189, 197, 200, 207, 207, 208, 219, 220, 229, 233, 256, 256, 259, 259]}, "(0, 0, ζ)": {"ζ = 0": [0, 0, 0, 80, 80, 97, 97, 125, 151, 154, 158, 158, 163, 163, 180, 180, 185, 200, 200, 205, 208, 208, 213, 229, 272, 273, 277, 277, 280, 280], "ζ = 3/4*": [26, 26, 59, 72, 72, 101, 101, 126, 148, 151, 158, 158, 164, 164, 179, 179, 184, 189, 189, 195, 204, 216, 216, 235, 269, 274, 278, 278, 280, 280], "ζ = 3/2": [42, 42, 62, 62, 102, 104, 104, 115, 137, 151, 161, 161, 164, 164, 173, 173, 184, 184, 185, 185, 203, 220, 220, 236, 268, 272, 278, 278, 280, 280]}}, "density_of_states": {"bin_width_cm-1": 20, "percent_of_modes": [0, 0, 2, 4, 5, 8, 10, 12, 10, 13, 11, 8, 9, 8, 0]}, "mean_frequency_cm-1": 175, "mean_frequency_by_element_cm-1": {"Fe": 192, "Sn": 133, "Ge": 164}, "debye_temperature_of_the_mean_frequency_K": 335, "widest_gap_cm-1": 0, "zero_point_energy_meV_per_atom": 32.5, "vibrational_free_energy_meV_per_atom": {"50 K": 32, "100 K": 29, "200 K": 12, "298 K": -16, "600 K": -145, "1000 K": -375}, "vibrational_entropy_J_per_K_mol_atoms": {"50 K": 2.5, "100 K": 9.7, "200 K": 22.8, "298 K": 31.8, "600 K": 48.6, "1000 K": 61.2}, "isochoric_heat_capacity_J_per_K_mol_atoms": {"50 K": 5.9, "100 K": 15.1, "200 K": 21.7, "298 K": 23.4, "600 K": 24.5, "1000 K": 24.8}, "isochoric_specific_heat_at_298_K_J_per_g_K": 0.326, "mean_on_site_force_constant_N_per_m": {"Fe": 131, "Sn": 142, "Ge": 129}, "rms_displacement_along_one_axis_at_298_K_Å": {"Fe": 0.078, "Sn": 0.081, "Ge": 0.08}, "rms_displacement_along_one_axis_at_0_K_Å": {"Fe": 0.042, "Sn": 0.036, "Ge": 0.041}, "rms_displacement_by_axis_at_298_K_Å": {"Fe": {"c": 0.083, "perpendicular to c": 0.076}, "Sn": {"c": 0.07, "perpendicular to c": 0.086}, "Ge": {"c": 0.091, "perpendicular to c": 0.074}}}, "ground_state": {"method": "r²SCAN", "program": "dft", "energy_above_hull_meV_per_atom": 66, "magnetic_order": "ferromagnetic"}, "notes_on_the_results": {"notes": ["The zone's boundary is listed only where a wave doubles the cell. The softest mode there has 49% of its kinetic energy on Sn, 40% on Fe and 11% on Ge, and moves the atoms mostly perpendicular to c. Sn moves furthest.", "The spectrum has no gap wider than 6 cm⁻¹.", "The forces are those of its calculated ferromagnetic order at 0 K."]}, "run_times": {"this_property": ["r²SCAN single point, 65 runs (spin-polarised): from 37 s (10 atoms, 864 k-points) to 28 min (40 atoms, 216 k-points) on 16 vCPUs, summing to 9.2 h.", "phonopy, phonon spectrum and thermal properties from given force constants (10 atoms): 2 s on 4 vCPUs (AMD EPYC).", "phonopy, phonon density of states from given force constants (10 atoms): 2 s on 4 vCPUs (AMD EPYC).", "phonopy, phonon dispersion from given force constants (10 atoms): 1 s on 4 vCPUs (AMD EPYC).", "Together these used 148 vCPU-hours."]}}